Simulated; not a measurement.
{"formula": "BaAg4Ge2", "space_group": "Cmmm", "property": "electric field gradients and quadrupole couplings", "method": {"name": "r²SCAN", "program": "dft", "known_error": "In our tests on 74 crystals, 83 quadrupole couplings of various elements lay typically 10% from the measured ones, and within 25% four times in five, though small ones can be far off."}, "notes": ["The gradients are for atoms at rest. Vzz is the tensor's principal value of largest size. A coupling is the size of eQVzz/h, for the isotope's tabulated quadrupole moment Q (Stone, IAEA, INDC(NDS)-0833, 2021). A site's number counts its element's sites in the structure's order."], "caution": "Some of these results are doubtful; see the notes after them.", "structure": {"cell": {"a": 4.595, "b": 14.159, "c": 4.625}, "sites": [["Ba", "2a", 0, 0, 0], ["Ag", "4i", 0, 0.3121, 0], ["Ag", "4j", 0, 0.1881, 0.5], ["Ge", "4j", 0, 0.4085, 0.5]], "relaxed_in": "r²SCAN", "starting_structure": "a calculated one from the Alexandria database"}, "values": {"sites": {"Ba": {"Vzz_1e21_V_per_m2": 2.68, "asymmetry": 0.17, "Vzz_axis": "along b", "isotope": "137Ba", "quadrupole_coupling_size_MHz": 15.3, "highest_NQR_line_MHz": 7.69}, "Ag1": {"Vzz_1e21_V_per_m2": -4.44, "asymmetry": 0.75}, "Ag2": {"Vzz_1e21_V_per_m2": -4.62, "asymmetry": 0.56}, "Ge": {"Vzz_1e21_V_per_m2": 9.05, "asymmetry": 0.03, "isotope": "73Ge", "quadrupole_coupling_size_MHz": 42.9, "highest_NQR_line_MHz": 7.15}}}, "ground_state": {"method": "r²SCAN", "program": "dft", "energy_above_hull_meV_per_atom": 51, "magnetic_order": "none"}, "notes_on_the_results": {"notes": ["At Ag1, Ag2 and Ge, a coarser mesh of k-points may change the gradient by up to a quarter, or by 0.04 × 10²¹ V/m² where it is small."]}, "run_times": {"this_property": ["r²SCAN single point with electric field gradients, 2 runs (7 atoms): 12 s (1,344 k-points) and 19 s (2,700 k-points) on 16 vCPUs (AMD EPYC)."]}}